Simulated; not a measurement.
{"formula": "ThHf2N4", "space_group": "Cmcm", "property": "optical response and colour of a metal", "method": {"name": "r²SCAN", "program": "dft", "known_error": "In our tests on 21 metals, its reflectance near 633 nm missed the measured one by 4 percentage points in the median, but by 19 to 28 in copper, TiN and AuAl₂, and in an earlier test by 38 in VN."}, "notes": ["The spectrum is that of independent particles, without local fields or spin–orbit coupling. The free electrons' damping isn't calculated, but taken as 0.1 eV. The transitions between bands are smeared by 0.1 eV, and their lifetimes, which would smooth peaks and dips, are left out.", "A reflectance is a flat surface's at normal incidence, and the colour is that of its mirror reflection in daylight. They and ε are means over polarisations. The film is free-standing and has that mean ε, and the sunlight is AM1.5G. The sphere is far smaller than the wavelength, and a value for a range is a mean over photon energy."], "caution": "Some of these results are doubtful; see the notes after them.", "values": {"unscreened_plasma_energy_of_free_electrons_eV": null, "polarisation_of_plasmon_and_onset": "none, as they are those of the mean ε", "lowest_plasmon_eV": null, "interband_onset_eV": 0.99, "reflectance_percent": {"450 nm": 30, "550 nm": 29, "633 nm": 29, "650 nm": 29}, "permittivity_at_633_nm": {"ε1": 10, "ε2": 2.7}, "interband_ε2": {"0.5 eV": 0.04, "0.75 eV": 0.15, "1 eV": 1.1, "1.25 eV": 1.7, "1.5 eV": 2.4, "2 eV": 2.7, "3 eV": 3.7, "5 eV": 6.4}, "colour_CIELAB": {"L*": 61, "a*": 0, "b*": -1, "C*": 1}, "sunlight_absorbed_by_an_opaque_piece_percent": 71, "daylight_through_a_10_nm_film_percent": 63, "width_of_hyperbolic_range_eV": 0.0, "absorption_of_a_small_sphere_in_water_um2_per_um3": {"400 to 700 nm": 3.8, "700 to 1350 nm": 1.3}, "mean_interband_ε2_from_800_to_2500_nm": 1.1}, "structure": {"cell": {"a": 3.259, "b": 10.634, "c": 10.735}, "sites": [["Th", "4c", 0, 0.1096, 0.25], ["Hf", "8f", 0, 0.3661, 0.067], ["N", "4a", 0, 0, 0], ["N", "4c", 0, 0.4514, 0.25], ["N", "8f", 0, 0.2666, 0.6119]], "relaxed_in": "r²SCAN", "starting_structure": "a calculated one from the Open Quantum Materials Database"}, "ground_state": {"method": "r²SCAN", "program": "dft", "energy_above_hull_meV_per_atom": 0, "magnetic_order": "none"}, "notes_on_the_results": {"notes": ["In this method it is a semimetal, whose few free carriers depend on how the Fermi level is smeared. Their plasma energy comes out about 0.3 eV (0.3 along a, 0.2 along b and 0.3 along c), which is too rough to count as a value, and the plasmon gets none either.", "Up to 8 eV, the mean ε₂ of the transitions between bands has a local peak of 12 at 4.2 eV. It first reaches 1 at 0.99 eV.", "At 633 nm, depending on the polarisation, it reflects 31% along a, 28% along b and 27% along c, a contrast of 4 points.", "Between 0.5 and 5 eV, a small sphere of it in water absorbs with its most prominent peak at 4.84 eV, where its cross-section for each volume is 38 μm² per μm³ and ε is 2.7 + 7.3i for the polarisation that absorbs most. The sphere's plasmon needs ε₁ near −3.5 and a small ε₂.", "The remaining notes are on the crystal's structure and ground state.", "The ground state's bands, in r²SCAN, touch or overlap only slightly, and that functional can close a real gap."]}, "run_times": {"this_property": ["r²SCAN single point with independent-particle optics (14 atoms, 324 k-points, 188 bands, k·p interpolation between the k-points): 83 s on 4 vCPUs (AMD EPYC)."]}}